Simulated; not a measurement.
{"formula": "Al2SnSe4", "space_group": "Cccm", "property": "band gap under pressure", "method": {"name": "r²SCAN+rVV10, from cells of slightly less and more volume with the shape and atoms relaxed, at 0 K", "program": "dft", "known_error": "In our tests of r²SCAN on nine mostly stiff crystals without moments, the gap's dE/d ln V was on average 1.0 eV from the measured one and its dE/dP 7 meV per GPa, though a soft crystal's error per GPa can be many times that."}, "notes": ["The slopes leave out spin–orbit coupling, which can change them.", "The remaining notes are on the crystal's structure and ground state.", "The gap in r²SCAN+rVV10 is typically 20 to 30% too narrow, by our tests."], "caution": "Some of these results are doubtful; see the notes after them.", "values": {"gap_slope_with_pressure_meV_per_GPa": -31.6, "gap_slope_with_log_volume_eV": 1.25, "least_direct_gap_slope_with_log_volume_eV": 1.25, "hydrostatic_bulk_modulus_GPa": 39.5}, "structure": {"cell": {"a": 6.206, "b": 10.687, "c": 10.718}, "sites": [["Al", "8l", 0.0015, 0.2608, 0], ["Sn", "4a", 0, 0, 0.25], ["Se", "8k", 0.25, 0.25, 0.1713], ["Se", "8l", 0.2336, 0.9203, 0]], "relaxed_in": "r²SCAN+rVV10", "starting_structure": "a calculated one from the Alexandria database"}, "ground_state": {"method": "r²SCAN+rVV10", "program": "dft", "energy_above_hull_meV_per_atom": 27, "band_gap_eV": 2.0, "band_gap_with_spin_orbit_eV": 1.92, "magnetic_order": "none"}, "notes_on_the_results": {"notes": ["With 2% less and more volume (steps of 0.02 in ln V), and the shape and atoms relaxed, the pressure changes by +0.83 and −0.75 GPa, which is a bulk modulus of 39.5 GPa. Each 1% of volume changes a by 0.18%, b by 0.42% and c by 0.39%.", "The r²SCAN+rVV10 gap changes by −26 meV when squeezed and by +24 meV when stretched, so dE/d ln V is 1.25 eV and dE/dP is −31.6 meV per GPa.", "The gap stays direct, so the least direct gap has nearly the same slope.", "A small strain leads to a lower energy, so the structure may be unstable, and these results are for it with its symmetry kept."]}, "run_times": {"this_property": ["r²SCAN+rVV10 relaxation in a fixed cell, 6 runs (14 atoms, 108 k-points): from 11 s (3 steps) to 20 s (4 steps) on 16 vCPUs (AMD EPYC), summing to 91 s.", "r²SCAN+rVV10 single point with band energies, 3 runs (14 atoms, 32 k-points, bands at 23 k-points): 18 to 19 s each on 4 vCPUs (AMD EPYC), summing to 56 s.", "Together these used 28 vCPU-minutes."]}}